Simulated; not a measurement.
{"formula": "SrMgAu2Ga", "space_group": "I-4m2", "property": "plasma frequency and Fermi velocity", "method": {"name": "r²SCAN", "program": "The DFT code and BoltzTraP2 26.3.1", "known_error": "In our tests on 28 metals, its plasma frequencies missed the measured ones by 13% in the median and were mostly too high, most of all in the magnets Fe and FeSn, at 1.7 and 2.6 times the measured."}, "notes": ["BoltzTraP2 interpolated the bands from 444 irreducible k-points. The sums over the Fermi surface are at 300 K, without spin–orbit coupling. The plasma frequency is Drude's, unscreened. All electrons are taken to have one mean free path λ, which isn't calculated. Correlations that make electrons heavier are left out."], "structure": {"cell": {"a": 4.329, "c": 11.967}, "sites": [["Sr", "2a", 0, 0, 0], ["Mg", "2c", 0, 0.5, 0.25], ["Au", "4e", 0, 0, 0.3827], ["Ga", "2d", 0, 0.5, 0.75]], "relaxed_in": "r²SCAN", "starting_structure": "a calculated one from the Alexandria database"}, "values": {"plasma_frequency_eV": 5.39, "rms_fermi_velocity_1e5_m_per_s": 7.04, "resistivity_times_mean_free_path_1e-16_ohm_m2": 12.9, "lowest_plasma_frequency_eV": 4.54, "highest_plasma_frequency_eV": 5.77, "resistivity_times_mean_free_path_along_best_axis_1e-16_ohm_m2": 10.9, "resistivity_times_mean_free_path_along_worst_axis_1e-16_ohm_m2": 20.4}, "ground_state": {"method": "r²SCAN", "program": "dft", "energy_above_hull_meV_per_atom": 22, "magnetic_order": "none"}, "notes_on_the_results": {"notes": ["The plasma frequency is 5.77 eV in the ab plane and 4.54 along c, with a root mean square of 5.39. On their own k-mesh, these sums have 0.50 states per eV and atom at the Fermi level.", "The resistivity times λ is 10.9 × 10⁻¹⁶ Ω m² in the ab plane and 20.4 along c, with a harmonic mean of 12.9."]}, "run_times": {"this_property": ["r²SCAN single point with band energies, 4 runs (5 atoms, 400 k-points): from 21 s (bands at 87 k-points) to 48 s (bands at 320 k-points) on 4 vCPUs (AMD EPYC), summing to 2.1 min.", "r²SCAN single point with band energies (5 atoms, 400 k-points, bands at 444 k-points): 14 s on 16 vCPUs (AMD EPYC).", "BoltzTraP2, band interpolation and Boltzmann transport, 3 runs (5 atoms, 5 bands): from 8 s (87 irreducible k-points) to 11 s (444 irreducible k-points) on 4 vCPUs (AMD EPYC), summing to 28 s.", "Together these used 14 vCPU-minutes."]}}